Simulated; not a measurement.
{"series": "Permittivity and gap: rock-salt MO with 4 Be for M in 16 formula units, with its cations in a quasi-random order, stress-free", "what_changes": "M", "about": "These values are gathered from the members' own records, and the series may have further members that aren't given here. A pair of members is compared in the methods that have both. The methods disagree on it if two put it in opposite orders, each by more than any stated margin, and it's otherwise too close to tell if one is within that margin. Signs are counted likewise. A percentage is null where the mean size is within the margin. Agreement between methods doesn't show that they're right.", "quantities": [{"quantity": "1000 over the mean static permittivity", "methods_and_checks": [{"for": ["Ca", "Sr", "Zn"], "about": "DFT in VASP at 0 K, in small ordered cells, from structures that the learned potential PET-MAD proposed. Each functional has its own relaxations. Of the checks against measurements that bear on such cells, r²SCAN+rVV10 passed 2 and missed 1, as the members' records say. It missed the check of changes with doping and alloying. A doped cell is one arrangement in one shape of cell, either of which can decide the sign of a change."}, {"for": ["Mg"], "about": "DFT in VASP at 0 K, in small ordered cells, from structures that the learned potential PET-MAD proposed. Each functional has its own relaxations. Of the checks against measurements that bear on such cells, r²SCAN+rVV10 passed 2 and missed 1, as the members' records say. It missed the check of changes with doping and alloying. A doped cell is one arrangement in one shape of cell, either of which can decide the sign of a change. Measured films of about Mg₁₃Be₃O₁₆ have a permittivity of 18 (Lee and others), nearly twice MgO's, which this method misses: r²SCAN+rVV10 gives about 9.6, against MgO's 9.5."}], "members": [{"member": "Ca", "note": "As the cell repeats, its added Be atoms form endless rows of sites under 4 Å apart. By formal charges, its ions' shifts give a polarisation in µC/cm² of 15.4 in r²SCAN+rVV10, 15.3 in PBEsol and 15.6 in the LDA.", "r²SCAN+rVV10": 92.3, "PBEsol": 85.7, "LDA": 90.2}, {"member": "Mg", "note": "As the cell repeats, its added Be atoms form endless rows of sites under 4 Å apart. By formal charges, its ions' shifts give a polarisation in µC/cm² of 51.8 in r²SCAN+rVV10, 50.6 in PBEsol and 49.7 in the LDA.", "r²SCAN+rVV10": 104.1, "PBEsol": 97.7, "LDA": 102.0}, {"member": "Sr", "note": "As the cell repeats, its added Be atoms form endless rows of sites under 4 Å apart. By formal charges, its ions' shifts give a polarisation in µC/cm² of 15.1 in r²SCAN+rVV10, 14.9 in PBEsol and 15.3 in the LDA. Its own record lists a doubt.", "r²SCAN+rVV10": 84.8, "PBEsol": 78.1, "LDA": 82.7}, {"member": "Zn", "note": "As the cell repeats, its added Be atoms form endless rows of sites under 4 Å apart. By formal charges, its ions' shifts give a polarisation in µC/cm² of 21.3 in r²SCAN+rVV10, 34.8 in PBEsol and 35.5 in the LDA. The rock-salt cell is at the edge of what counts as that phase, since in PBEsol and the LDA its bonds or its shape have changed by more than the search itself allowed. The rock-salt cell ends in another form in r²SCAN+rVV10 than in PBEsol and the LDA, so their values are for different structures, in which some distances differ by about 1.1 Å or more, even at one volume. Its own record lists a doubt.", "r²SCAN+rVV10": 49.5, "PBEsol": 58.8, "LDA": 60.8}], "agreement": {"margin": 0.8, "all methods": {"on_each_member's_sign": {"agree": 4, "disagree": 0}, "on_each_pair's_order": {"agree": 6, "disagree": 0}}, "PBEsol against r²SCAN+rVV10": {"on_each_member's_sign": {"agree": 4, "disagree": 0}, "on_each_pair's_order": {"agree": 6, "disagree": 0}, "mean_difference": -2.6, "mean_absolute_difference_as_percent_of_the_mean_size": 8.8, "mean_absolute_difference_in_changes_between_members_as_percent_of_their_mean_size": 28.1}, "LDA against r²SCAN+rVV10": {"on_each_member's_sign": {"agree": 4, "disagree": 0}, "on_each_pair's_order": {"agree": 6, "disagree": 0}, "mean_difference": 1.25, "mean_absolute_difference_as_percent_of_the_mean_size": 5.3, "mean_absolute_difference_in_changes_between_members_as_percent_of_their_mean_size": 23.5}}}, {"quantity": "the permittivity between fields of ±1 MV/cm along the most polarisable axis", "methods_and_checks": ["DFT in VASP at 0 K, in small ordered cells, from structures that the learned potential PET-MAD proposed. Each functional has its own relaxations. For such cells it has no check against measurements. A doped cell is one arrangement in one shape of cell, either of which can decide the sign of a change."], "members": [{"member": "Ca", "note": "As the cell repeats, its added Be atoms form endless rows of sites under 4 Å apart.", "r²SCAN+rVV10": 11.2, "PBEsol": 12.2, "LDA": 11.5}, {"member": "Mg", "note": "As the cell repeats, its added Be atoms form endless rows of sites under 4 Å apart.", "r²SCAN+rVV10": 9.95, "PBEsol": 10.6, "LDA": 10.0}, {"member": "Sr", "note": "As the cell repeats, its added Be atoms form endless rows of sites under 4 Å apart. Its own record lists a doubt.", "r²SCAN+rVV10": 12.5, "PBEsol": 13.8, "LDA": 12.9}, {"member": "Zn", "note": "As the cell repeats, its added Be atoms form endless rows of sites under 4 Å apart. The rock-salt cell is at the edge of what counts as that phase, since in PBEsol and the LDA its bonds or its shape have changed by more than the search itself allowed. The rock-salt cell ends in another form in r²SCAN+rVV10 than in PBEsol and the LDA, so their values are for different structures, in which some distances differ by about 1.1 Å or more, even at one volume. Its own record lists a doubt.", "r²SCAN+rVV10": 25.5, "PBEsol": 19.7, "LDA": 19.4}], "agreement": {"margin": 0.6, "all methods": {"on_each_member's_sign": {"agree": 4, "disagree": 0}, "on_each_pair's_order": {"agree": 6, "disagree": 0}}, "PBEsol against r²SCAN+rVV10": {"on_each_member's_sign": {"agree": 4, "disagree": 0}, "on_each_pair's_order": {"agree": 6, "disagree": 0}, "mean_difference": -0.712, "mean_absolute_difference_as_percent_of_the_mean_size": 14.8, "mean_absolute_difference_in_changes_between_members_as_percent_of_their_mean_size": 45.2}, "LDA against r²SCAN+rVV10": {"on_each_member's_sign": {"agree": 4, "disagree": 0}, "on_each_pair's_order": {"agree": 6, "disagree": 0}, "mean_difference": -1.34, "mean_absolute_difference_as_percent_of_the_mean_size": 11.6, "mean_absolute_difference_in_changes_between_members_as_percent_of_their_mean_size": 41.2}}}, {"quantity": "the gap, in eV", "methods_and_checks": ["DFT in VASP at 0 K, in small ordered cells, from structures that the learned potential PET-MAD proposed. Each functional has its own relaxations, but for the hybrids and any G₀W₀, which are on the r²SCAN+rVV10 structures. Of the checks against measurements that bear on such cells, HSE06 passed 1 and missed none, as the members' records say. A doped cell is one arrangement in one shape of cell, either of which can decide the sign of a change."], "members": [{"member": "Ca", "note": "As the cell repeats, its added Be atoms form endless rows of sites under 4 Å apart.", "r²SCAN+rVV10": 4.66, "PBEsol": 4.07, "LDA": 4.18, "HSE06": 5.71, "dielectric-dependent hybrid": 6.75}, {"member": "Mg", "note": "As the cell repeats, its added Be atoms form endless rows of sites under 4 Å apart.", "r²SCAN+rVV10": 5.51, "PBEsol": 4.5, "LDA": 4.85, "HSE06": 6.49, "dielectric-dependent hybrid": 7.9}, {"member": "Sr", "note": "As the cell repeats, its added Be atoms form endless rows of sites under 4 Å apart. Its own record lists a doubt.", "r²SCAN+rVV10": 3.9, "PBEsol": 3.39, "LDA": 3.48, "HSE06": 4.96, "dielectric-dependent hybrid": 5.99}, {"member": "Zn", "note": "As the cell repeats, its added Be atoms form endless rows of sites under 4 Å apart. The rock-salt cell is at the edge of what counts as that phase, since in PBEsol and the LDA its bonds or its shape have changed by more than the search itself allowed. The rock-salt cell ends in another form in r²SCAN+rVV10 than in PBEsol and the LDA, so their values are for different structures, in which some distances differ by about 1.1 Å or more, even at one volume. Its own record lists a doubt.", "r²SCAN+rVV10": 1.83, "PBEsol": 1.14, "LDA": 1.27, "HSE06": 3.03, "dielectric-dependent hybrid": 3.45}], "agreement": {"margin": 0.02, "all methods": {"on_each_member's_sign": {"agree": 4, "disagree": 0}, "on_each_pair's_order": {"agree": 6, "disagree": 0}}, "PBEsol against r²SCAN+rVV10": {"on_each_member's_sign": {"agree": 4, "disagree": 0}, "on_each_pair's_order": {"agree": 6, "disagree": 0}, "mean_difference": -0.7, "mean_absolute_difference_as_percent_of_the_mean_size": 17.6, "mean_absolute_difference_in_changes_between_members_as_percent_of_their_mean_size": 13.6}, "LDA against r²SCAN+rVV10": {"on_each_member's_sign": {"agree": 4, "disagree": 0}, "on_each_pair's_order": {"agree": 6, "disagree": 0}, "mean_difference": -0.53, "mean_absolute_difference_as_percent_of_the_mean_size": 13.3, "mean_absolute_difference_in_changes_between_members_as_percent_of_their_mean_size": 6.8}, "HSE06 against r²SCAN+rVV10": {"on_each_member's_sign": {"agree": 4, "disagree": 0}, "on_each_pair's_order": {"agree": 6, "disagree": 0}, "mean_difference": 1.07, "mean_absolute_difference_as_percent_of_the_mean_size": 27.0, "mean_absolute_difference_in_changes_between_members_as_percent_of_their_mean_size": 5.7}, "dielectric-dependent hybrid against r²SCAN+rVV10": {"on_each_member's_sign": {"agree": 4, "disagree": 0}, "on_each_pair's_order": {"agree": 6, "disagree": 0}, "mean_difference": 2.05, "mean_absolute_difference_as_percent_of_the_mean_size": 51.5, "mean_absolute_difference_in_changes_between_members_as_percent_of_their_mean_size": 19.6}}}]}